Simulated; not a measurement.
{"formula": "Cs2Pm2ZrSe6", "space_group": "C2/m", "property": "relaxed structure and formation energy", "method": {"name": "r²SCAN+rVV10", "program": "our DFT code"}, "notes": ["A learned potential took the relaxation's first steps, and DFT finished it. No distortion of lower symmetry was looked for, except any that an order of spins or orbitals brings, so the crystal may be unstable against one.", "The hull is built from a list of measured and predicted phases of these elements, in the same method. Most of those were relaxed by a learned potential and then loosely by DFT, which in a few left the potential's cell as it was.", "The density takes Pm's mass number as 145.", "A label such as Se1 counts that element's sites, in the structure's order.", "Our list of phases has no other structure of this formula, so none was compared.", "Pm is calculated as trivalent, with its 4f electrons held in the core, so their moment and levels are left out. Its PAW file is pslibrary's, regenerated with an added f projector that was set by agreement with VASP.", "Holding 4f in the core leaves false steps in formation energy from one lanthanide to the next. The energy above the hull mostly cancels these steps. A frozen 4f shell overstates the lanthanides' contraction. In our r²SCAN tests against measured cells, insulators' volumes were typically 2% too large with Pr or Nd and 1 to 2% too small with Dy to Tm, against 0.5% too large with Y, La or Lu.", "Promethium has no stable isotope, so this crystal is radioactive.", "The gap in r²SCAN+rVV10 is typically 20 to 30% too narrow, by our tests."], "values": {"formation_energy_eV_per_atom": -1.903, "energy_above_hull_meV_per_atom": 12, "band_gap_eV": 1.76, "gap_is_direct": false, "least_direct_gap_eV": 2.08, "density_g_per_cm3": 4.94, "volume_Å3_per_atom": 34.27, "magnetic_order_without_4f_moments": "none", "dimensions_of_bonding": 3, "is_polar": false, "nearest_neighbours_Å": {"Zr–Se": 2.73, "Pm–Se": 2.92, "Cs–Se": 3.55}, "neighbours": {"Cs": "6 Se (2 at 3.55, 2 at 3.57 and 2 at 3.63 Å)", "Pm": "6 Se (2 at 2.92 and 4 at 2.93 Å) [PmSe₆ octahedron, angles 82 to 94°]", "Zr": "6 Se at 2.73 Å [ZrSe₆ octahedron]", "Se1": "1 Zr at 2.73 Å, 2 Pm at 2.92 Å and 2 Cs at 3.55 Å", "Se2": "1 Zr at 2.73 Å, 2 Pm at 2.93 Å and 2 Cs at 3.57 and 3.63 Å"}, "lowest_mixture_of_other_formulas": [{"formula": "CsPmSe2", "space_group": "R-3m", "share_of_atoms": 0.364, "formation_energy_eV_per_atom": -2.035, "structure_is_from": "Alexandria"}, {"formula": "Pm2ZrSe5", "space_group": "Pnma", "share_of_atoms": 0.364, "formation_energy_eV_per_atom": -2.002, "structure_is_by_analogy": true}, {"formula": "Cs2ZrSe3", "space_group": "Cmcm", "share_of_atoms": 0.273, "formation_energy_eV_per_atom": -1.641, "structure_is_from": "the Materials Project"}], "energy_above_that_mixture_meV_per_atom": 12}, "structure": {"cell": {"a": 7.198, "b": 12.383, "c": 8.822, "beta": 106.48}, "sites": [["Cs", "4g", 0, 0.1719, 0], ["Pm", "4h", 0, 0.3332, 0.5], ["Zr", "2c", 0, 0, 0.5], ["Se", "4i", 0.2466, 0, 0.3157], ["Se", "8j", 0.2213, 0.1551, 0.6858]], "relaxed_in": "r²SCAN+rVV10", "before_relaxation": {"source": "a calculated one from the Alexandria database", "space_group": "C2/m", "cell": {"a": 7.275, "b": 12.496, "c": 8.939, "beta": 106.34}, "sites": [["Cs", "4g", 0, 0.171, 0], ["Pm", "4h", 0, 0.333, 0.5], ["Zr", "2c", 0, 0, 0.5], ["Se", "4i", 0.2474, 0, 0.3176], ["Se", "8j", 0.2204, 0.1555, 0.6839]]}}, "notes_on_the_results": {"notes": ["Through its 6 Se, Pm shares edges with 3 Pm and 3 Zr. Through its 6 Se, Zr shares edges with 6 Pm. That count leaves out Cs.", "The formation energy is relative to bcc Cs, double hcp Pm, ω-Zr (lower in r²SCAN+rVV10 than its usual form) and trigonal Se.", "No moments survive from a start with parallel spins.", "The band gap is indirect, from Γ to the zone-boundary point k = (0, 1, 0). The least direct gap lies at the zone-boundary point k = (0, 1, 0). Here k is in the reciprocal axes of the conventional cell."], "on_the_method": {"known_error": "On compounds with a large volume per atom in our tests, it missed measured formation enthalpies by 0.06 eV per atom and volumes by 1.7% on average. Its competing phases and elements may have used any of our builds. Put on one zero, their energies agreed within 0.13 meV per atom in nine of ten, but about one magnetic run in fifty ended in another state."}}, "run_times": {"relaxation_and_ground_state": ["The learned potential PET-OMat, first guess at the structure, which DFT may not use (11 atoms): 13 s on 4 vCPUs (AMD EPYC).", "Our DFT code, r²SCAN+rVV10 single point (11 atoms, 24 k-points, spin-polarised): 19 s on 4 vCPUs (Intel Xeon).", "Our DFT code, r²SCAN+rVV10 single point (11 atoms, 96 k-points): 12 s on 16 vCPUs (Intel Xeon).", "Our DFT code, r²SCAN+rVV10 relaxation (11 atoms, 24 k-points, 4 steps): 10 s on 16 vCPUs (Intel Xeon).", "Our DFT code, r²SCAN+rVV10 single point with band energies (11 atoms, 24 k-points, bands at 76 k-points): 11 s on 16 vCPUs (Intel Xeon).", "Our DFT code, r²SCAN+rVV10 single point with band energies (11 atoms, 24 k-points, bands at 10 k-points): 20 s on 4 vCPUs (Intel Xeon).", "Together these used 12 vCPU-minutes."]}}